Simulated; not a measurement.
{"formula": "Rb3As2Br9", "space_group": "P-3m1", "property": "orbital make-up of the electronic states", "method": {"name": "r²SCAN+rVV10, with Löwdin's projections of the states", "program": "our DFT code", "known_error": "In our tests on 61 crystals, our DFT code and VASP agreed within 0.05 eV on a centre and 1 point on a share nine times in ten, but another choice of orbitals often changes a share by 10 to 60% of itself, and typically moves a centre by 0.1 eV, or by 0.3 for an early metal's d and 0.7 for a metal's p."}, "notes": ["Our DFT code projects the states on free atoms' orbitals, made orthogonal by Löwdin's method, and our own script averages over energy, so counts and shares are approximate.", "A shell's centre is the mean energy of the middle 80% of its filled states, over all its element's atoms, and its marks are the means around their 10% and 90% points. Its count includes its share of the bonds, so a formally empty shell has one too.", "Energies are from the valence-band top, and states are counted down to −17 eV. A shell may have gaps between its marks, so its centre is a mean and needn't be a level. Weight in a distant band can pull a mark far out, and the centre too.", "The shares of the highest filled and the lowest empty state are means over any states that are degenerate with them. Those within 0.3 eV can differ, since a flatter band nearby can outweigh that state.", "The rest of the states lies in shells that aren't named, such as most elements' outer s, or in no orbital, as between the atoms. Most metals' empty p shells aren't projected on, so their neighbours' counts and shares take in part of that weight.", "These states are calculated without spin–orbit coupling, which would split Br 4p and Rb 4p.", "The remaining notes are on the crystal's structure and ground state.", "The gap of a halide in r²SCAN+rVV10 is typically 25 to 35% too narrow, by our tests."], "values": {"filled_shells": {"Rb 4p": {"electrons_per_atom": 6.0, "centre_eV": -9.99, "lower_mark_eV": -10.0, "upper_mark_eV": -9.9}, "As 4s": {"electrons_per_atom": 1.9, "centre_eV": -9.79, "lower_mark_eV": -15.4, "upper_mark_eV": -0.9}, "As 4p": {"electrons_per_atom": 2.4, "centre_eV": null, "lower_mark_eV": null, "upper_mark_eV": -2.8}, "Br 4p": {"electrons_per_atom": 5.4, "centre_eV": -2.0, "lower_mark_eV": -4.2, "upper_mark_eV": -0.9}}, "shares_within_0.3_eV_of_the_valence_band_top_percent": {"Br 4p": 77, "As 4s": 20, "As 4p": 2, "the rest": 1}, "shares_within_0.3_eV_of_the_conduction_band_bottom_percent": {"As 4p": 60, "Br 4p": 29, "As 4s": 1, "the rest": 10}, "shares_of_the_highest_filled_state_percent": {"Br 4p": 77, "As 4s": 22, "the rest": 1}, "shares_of_the_lowest_empty_state_percent": {"As 4p": 59, "Br 4p": 27, "As 4s": 3, "the rest": 12}}, "structure": {"cell": {"a": 7.51, "c": 9.24}, "sites": [["Rb", "1a", 0, 0, 0], ["Rb", "2d", "1/3", "2/3", 0.3224], ["As", "2d", "1/3", "2/3", 0.8095], ["Br", "3e", 0.5, 0, 0], ["Br", "6i", 0.171, 0.829, 0.6646]], "relaxed_in": "r²SCAN+rVV10", "starting_structure": "a calculated one, made by putting other elements into a structure from the Materials Project or the Crystallography Open Database and relaxing it with the learned potential PET-OMat"}, "ground_state": {"method": "r²SCAN+rVV10", "program": "our DFT code", "energy_above_hull_meV_per_atom": 0, "magnetic_order": "none"}, "notes_on_the_results": {"notes": ["Part of As 4p lies far down, among the s bands, which pull its lower mark down to −13.0 eV, and can pull its centre too, which comes out at −4.94 eV, so neither is given as a value.", "The highest energy at which Rb 4p holds most of the states is −9.87 eV, with no empty range between that and the next filled states."]}, "run_times": {"this_property": ["Our DFT code, r²SCAN+rVV10 single point with density of states (14 atoms, 48 k-points, 486-point k-mesh for the density of states): 45 s on 16 vCPUs (Intel Xeon)."]}}